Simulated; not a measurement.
{"formula": "MgTa2Pt9", "space_group": "P4/mmm", "property": "electric field gradients and quadrupole couplings", "method": {"name": "r²SCAN", "program": "dft", "known_error": "In our tests on 74 crystals, 83 quadrupole couplings of various elements lay typically 10% from the measured ones, and within 25% four times in five, though small ones can be far off."}, "notes": ["The gradients are for atoms at rest. Vzz is the tensor's principal value of largest size. A coupling is the size of eQVzz/h, for the isotope's tabulated quadrupole moment Q (Stone, IAEA, INDC(NDS)-0833, 2021). A site's number counts its element's sites in the structure's order.", "Spin–orbit coupling is left out, which can move the gradients at and beside Ta and Pt. In our tests it moved some heavy elements' by next to nothing, and Bi's in Bi₂Se₃ by over half."], "caution": "Some of these results are doubtful; see the notes after them.", "structure": {"cell": {"a": 3.966, "c": 11.842}, "sites": [["Mg", "1a", 0, 0, 0], ["Ta", "2g", 0, 0, 0.3255], ["Pt", "1c", 0.5, 0.5, 0], ["Pt", "2e", 0, 0.5, 0.5], ["Pt", "2h", 0.5, 0.5, 0.336], ["Pt", "4i", 0, 0.5, 0.1715]], "relaxed_in": "r²SCAN", "starting_structure": "a calculated one from the Alexandria database"}, "values": {"sites": {"Mg": {"Vzz_1e21_V_per_m2": 0.35, "asymmetry": 0.0, "Vzz_axis": "along c", "isotope": "25Mg", "quadrupole_coupling_size_MHz": 1.71, "highest_NQR_line_MHz": 0.512}, "Ta": {"Vzz_1e21_V_per_m2": -0.73, "asymmetry": 0.0, "isotope": "181Ta", "quadrupole_coupling_size_MHz": 55.7, "highest_NQR_line_MHz": 11.9}, "Pt1": {"Vzz_1e21_V_per_m2": null}, "Pt2": {"Vzz_1e21_V_per_m2": null}, "Pt3": {"Vzz_1e21_V_per_m2": null}, "Pt4": {"Vzz_1e21_V_per_m2": null}}}, "ground_state": {"method": "r²SCAN", "program": "dft", "energy_above_hull_meV_per_atom": 16, "magnetic_order": "none"}, "notes_on_the_results": {"notes": ["In 10²¹ V/m², Vzz comes out as −7.93 (asymmetry 0.00) at Pt1, −7.92 (asymmetry 0.41) at Pt2, −7.58 (asymmetry 0.00) at Pt3 and −10.3 (asymmetry 0.10) at Pt4. That isn't given as a value, since this run lacks the harder PAW data that we use for that element.", "At Ta, a coarser mesh of k-points may change the gradient by up to a quarter, or by 0.04 × 10²¹ V/m² where it is small."]}, "run_times": {"this_property": ["r²SCAN single point with electric field gradients (12 atoms, 1,014 k-points): 14 s on 16 vCPUs (AMD EPYC).", "r²SCAN single point with electric field gradients (12 atoms, 486 k-points): 25 s on 4 vCPUs (AMD EPYC).", "Together these used 5.4 vCPU-minutes."]}}